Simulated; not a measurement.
{"formula": "KMnP3O9", "space_group": "R3", "property": "refractive index and optical absorption", "method": {"name": "r²SCAN+U by independent particles, moved to HSE06's gap, without excitons, local fields, phonons or spin–orbit coupling", "program": "dft", "known_error": "We have no test on magnets, and in our tests on 54 other crystals with direct gaps over 1.2 eV, it missed the refractive index measured below the gap by 3% on average."}, "notes": ["In a magnet one shift for all transitions is crude, and those within an ion's own shell, which colour many such crystals, are missing.", "The onsets share the error of HSE06's gap. We have no test on such salts of divalent manganese, and in our tests on ten ionic halides without moments, to which it gave 4 to 6 eV, HSE06 was 1.1 to 2.6 eV narrower than the measured band gap.", "The remaining notes are on the crystal's structure and ground state.", "In our tests on oxides of divalent Mn or Ni, the gap in r²SCAN with a U was mostly too narrow, by up to 1.8 eV.", "r²SCAN+U can choose the wrong magnetic order, or give one to a crystal that really has none."], "values": {"refractive_index_at_long_wavelengths": 1.51, "electronic_permittivity": 2.29, "refractive_index_at_589_nm": 1.53, "refractive_index_at_589_nm_by_polarisation": {"across c": 1.53, "along c": 1.51}, "birefringence_at_long_wavelengths": 0.018, "birefringence_at_589_nm": 0.019, "abbe_number": 72, "onset_of_direct_absorption_at_1_per_μm_eV": 6.45, "onset_above_band_gap_eV": 1.15, "onset_of_direct_absorption_at_10_per_μm_eV": 8.47, "direct_absorption_at_589_nm_per_μm": 0, "efficiency_of_an_ideal_solar_cell_0.5_μm_thick_by_direct_absorption_percent": 0.0}, "structure": {"cell": {"a": 10.449, "c": 6.977}, "sites": [["K", "3a", 0, 0, 0], ["Mn", "3a", 0, 0, 0.4917], ["P", "9b", 0.103, 0.7595, 0.3611], ["O", "9b", 0.0519, 0.7036, 0.5763], ["O", "9b", 0.0763, 0.8828, 0.3122], ["O", "9b", 0.1919, 0.08, 0.6753]], "relaxed_in": "r²SCAN+U (U = 1.7 eV on Mn)", "starting_structure": "a calculated one from the Open Quantum Materials Database"}, "ground_state": {"method": "r²SCAN+U", "program": "dft", "energy_above_hull_meV_per_atom": 0, "magnetic_order": "antiferromagnetic"}, "notes_on_the_results": {"notes": ["Every transition is moved up by 0.96 eV, which makes the least direct gap 5.34 eV, as in HSE06. The band gap in HSE06 is 5.30 eV, and without phonons nothing is absorbed between the two.", "The transition across r²SCAN+U's least direct gap is weak: its Kane energy 2|p|²/m is 0.01 eV, as a mean over polarisations (0.02 across c and 0.00 along c). That is summed over the 2 transitions within about 0.03 eV of the lowest. The first transition at that point whose mean Kane energy is 1 eV or more lies 2.47 eV higher.", "Direct absorption that is under 1 per μm, but can still matter in a thick piece, begins at the least direct gap of 5.34 eV.", "The polarisations' onsets lie close together: their spread, from where one reaches 1 per μm to where all do, is 0.01 eV."]}, "run_times": {"this_property": ["HSE06 single point with band energies (28 atoms, 3×3×3 k-mesh, bands at 4 k-points, spin-polarised): 2.7 min on 16 vCPUs (Intel Xeon).", "r²SCAN+U single point with independent-particle optics (28 atoms, 108 k-points, 194 bands, k·p interpolation between the k-points, spin-polarised): 46 s on 16 vCPUs (AMD EPYC).", "r²SCAN+U single point with independent-particle optics (28 atoms, 108 k-points, 1 k-point for the optics, 61 empty bands, spin-polarised): 55 s on 16 vCPUs (Intel Xeon).", "Together these used 70 vCPU-minutes."]}}